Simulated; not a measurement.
{"what": "One H atom of 5 eV hits bare W(110), along the normal, as an ion from a plasma would", "aimed_at": "point 1 of an evenly scattered sequence", "series": "Other records change one of the energy, the projectile, the angle, the aim and the surface.", "method": "Born–Oppenheimer dynamics on r²SCAN forces from plane-wave PAW DFT in VASP, at a cutoff of 400 eV, with the PAW files W_sv_GW and H_GW, the Γ point, Gaussian smearing of 0.2 eV and no dipole correction. Our script moved the atoms by velocity Verlet, with a varying time step. The slab was relaxed in r²SCAN, to forces of 0.03 eV/Å, and starts at rest, with no thermal or zero-point motion. The H arrives as a neutral atom with 5 eV far from the surface, and stands for an ion that has been neutralised on its way in. It starts 1.0 Å beyond a bond's length, without spin, which the metal would soon quench, and at the speed that gives the total energy of the spin-polarised atom far away. The atoms at the slab's back are on weak springs, with friction and a mass of at least 16 daltons, so that they take up the shock as a deep solid would. Atoms over 5.4 Å to the side of the first contact have a weaker friction, which takes up what would have spread sideways, unless the projectile has touched them or they're off their sites. Spin-polarised states are tried as atoms come loose, but only for H and for those with two or more unpaired electrons when free, and not always for fast ones, which can be taken out from 1 Å beyond a bond's length. If a trial's state is lower, and the atom or group that gains the moment is loose, that gets the difference back as motion, having been pulled back by too high a state. Otherwise the difference is lost. Whatever comes clear of the slab is taken out of the cell, and its energy is corrected for the rest of its way by calculating it and the slab apart. The run ends 60 fs after the last atom had 1 eV or was on its way out, or at a limit of time or steps. It goes on for up to 510 fs after the hardest collision while a halogen, or a projectile heavier than He, is driven in and most of the energy is potential, since it may then rebound. If a bond has changed, an atom other than H is over 2 Å from its place, or the slab has gained or lost an atom, it's then relaxed with its back held, which is a sudden quench.", "surface": "The slab was cut from the bulk crystal, with 5 atomic layers. The lowest 2 are held at the bulk's places. For this impact it was repeated sideways, to 2.17 times the area. The cell is W₁₃₀, over 184 Å², and 8.9 Å thick. Here only 26 atoms count as its back, and the rest are free.", "known_errors": "This is one trajectory, and no yield or mean. The first collision changes smoothly with the aim and the energy, but what leaves and what damage stays can change wholly with a shift of a few tenths of an Å, as a real surface's vibrations would bring. The surface is undamaged, where one under a plasma is soon disordered. The electrons stay in their ground state, so an ion's neutralisation energy and any heating of the electrons are left out. Along the part of its path that lies no more than 1 Å outside the slab, Lindhard and Scharff's formula puts the projectile's loss to them at 0.6 eV (13% of its energy), which is only a rough guide for so slow an atom. For H on a metal the loss to the electrons may well be larger than the loss to the atoms that is calculated here: in simulations with electronic friction, H of 2.76 eV on W(110) gave the atoms only 3 to 16% of its mean loss (Martin-Barrios et al., Phys. Chem. Chem. Phys. 24, 20813 (2022)). The usual cells' sizes and frictions were tested with the learned potential NEP89 and a ZBL repulsion, on 780 impacts of Ar at 25 to 75 eV on 13 surfaces, against cells of about 800 to 1,500 atoms, which for the amorphous ones were wider but no deeper. The projectile's fate was the same in 97%, and the energy that it kept differed by a mean 0.4% of the impact's. Where either cell lost an atom off its top, both lost as many in about 70%. The counts of broken bonds differed by 28% of their mean. This sort of impact hasn't been checked against measurements.", "doubts": ["Some of these results are doubtful; see the notes after them."], "depths": "Depths count down from the host's top, which is the highest atom of its own elements in the slab at rest, outside any loose molecule, and are negative above that. Bonds are judged by distance.", "first_atoms_near_the_line_of_flight_in_r²SCAN": [{"atom": "W", "depth_Å": 0.0, "off_the_line_by_Å": 0.87, "bonded_to": "10 W", "its_shortest_bond_Å": 2.67, "Bader_charge_e": -0.06}, {"atom": "W", "depth_Å": 2.15, "off_the_line_by_Å": 0.84, "bonded_to": "14 W", "its_shortest_bond_Å": 2.67, "Bader_charge_e": 0.05}, {"atom": "W", "depth_Å": 4.4, "off_the_line_by_Å": 0.87, "bonded_to": "14 W", "its_shortest_bond_Å": 2.74, "Bader_charge_e": 0.01}, {"atom": "W", "depth_Å": 6.64, "off_the_line_by_Å": 0.84, "bonded_to": "14 W", "its_shortest_bond_Å": 2.67, "Bader_charge_e": 0.05}], "outcome_in_r²SCAN": "The H is reflected, and keeps 4.82 eV (96.4% of its energy). Nothing else leaves within 100 fs. No bond is left broken or new.", "the_trajectory_in_r²SCAN": {"fs": 100, "steps": 153, "the_projectile's_greatest_depth_Å": -0.4, "its_closest_approaches_Å": {"W": 1.23}, "falls_to_a_lower_electronic_state": ["0.12 eV at 26 fs, of which 0.11 went back into motion"], "what_came_clear": [{"what": "H", "through": "the top", "clear_after_fs": 36, "kinetic_energy_far_away_eV": 4.82, "degrees_from_the_normal": 79, "turned_by_degrees": 101, "cost_of_the_rest_of_its_way_when_taken_out_eV": 0.09}], "greatest_kinetic_energy_of_one_of_the_slab's_atoms_eV": {"W": {"in_the_trajectory": 0.05, "from_a_head-on_collision_of_two_free_atoms": 0.11}}, "where_the_energy_is_at_the_end_eV": {"the_motion_of_all_that_left": 4.82, "the_motion_of_all_that_stayed": 0.04, "potential_energy": 0.08, "taken_up_by_friction": 0.0, "lost_in_changes_of_electronic_state": 0.0, "lost_by_the_total's_error": 0.05}, "some_steps": {"columns": ["fs", "the projectile's depth, Å", "its kinetic energy, eV", "its nearest atom, Å", "the slab's kinetic energy, eV", "the potential energy, eV"], "rows": [[0.3, -2.71, 5.57, "W 2.85", 0.0, -0.57], [2.1, -2.08, 6.74, "W 2.25", 0.0, -1.74], [3.8, -1.44, 7.33, "W 1.68", 0.0, -2.33], [5.7, -0.83, 3.9, "W 1.24", 0.0, 1.12], [6.0, -0.76, 3.67, "W 1.23", 0.01, 1.35], [7.8, -0.53, 7.01, "W 1.56", 0.05, -2.07], [9.5, -0.42, 6.16, "W 1.46", 0.05, -1.22], [11.5, -0.42, 4.68, "W 1.32", 0.08, 0.26], [16.7, -1.2, 7.03, "W 1.58", 0.12, -2.16], [21.9, -2.26, 6.23, "W 2.63", 0.11, -1.36], [29.7, -3.18, 5.08, "W 3.38", 0.1, -0.22], [35.8, -3.66, 4.91, "W 3.83", 0.09, -0.05], [81.6, null, null, null, 0.02, 0.1]]}}, "the_hardest_collision": {"about": "The step with the greatest force on the projectile, before anything had left. Its potential energy counts from the slab at rest and the projectile far away, and is a single point in each method on r²SCAN's structures. ", "fs": 6.0, "depth_Å": -0.76, "nearest_atom": "W", "distance_Å": 1.23, "r²SCAN_force_eV_per_Å": 20.6, "the_projectile's_kinetic_energy_eV": 3.67, "potential_energy_eV": {"r²SCAN": 1.35, "r²SCAN+rVV10": 1.33, "PBEsol": 1.25, "RPBE": 1.66}, "the_methods'_spread": "0.41 eV, which is 8% of the impact's energy"}, "starting_structure": {"about": "36 atoms at and beneath the first contact, relaxed in r²SCAN. All places are in Cartesian Å, with x and y from the aim, and z from the host's top. The line of flight crosses x = y = 0 at z = 2.00.", "cell": [[8.579, -10.784, 0.0], [13.821, 4.044, 0.0], [0.0, 0.0, 22.9]], "atoms": ["W -0.59 -0.64 0.00", "W -0.11 2.05 0.00", "W 2.27 0.71 0.00", "W 1.80 -1.99 0.00", "W -2.97 0.70 0.00", "W -1.06 -3.34 0.00", "W -3.45 -1.99 0.00", "W -2.49 3.40 0.00", "W 2.75 3.40 0.00", "W 4.66 -0.64 0.00", "W 0.37 4.75 0.00", "W 1.32 -4.69 0.00", "W 4.18 -3.34 0.00", "W 5.13 2.05 0.00", "W -5.35 2.05 0.00", "W 0.84 0.03 -2.15", "W -1.54 1.38 -2.15", "W -2.02 -1.32 -2.15", "W 0.37 -2.67 -2.15", "W 1.32 2.73 -2.15", "W 3.23 -1.32 -2.15", "W 3.70 1.38 -2.15", "W -1.06 4.07 -2.15", "W -4.40 0.03 -2.15", "W -2.49 -4.01 -2.15", "W -3.92 2.73 -2.15", "W 2.75 -4.01 -2.15", "W -0.11 -5.36 -2.15", "W -4.88 -2.67 -2.15", "W -0.59 -0.64 -4.40", "W -0.11 2.05 -4.40", "W 2.27 0.70 -4.40", "W 1.80 -1.99 -4.40", "W -2.97 0.70 -4.40", "W -1.06 -3.34 -4.40", "W -3.45 -1.99 -4.40"]}, "notes_on_the_results": {"doubts": ["The total energy's final error, of 0.05 eV (1% of the impact's energy), is over a tenth of the little that the projectile lost."]}, "run_times": ["r²SCAN relaxation in VASP, 2 runs (130 atoms): 6,508 to 8,967 s each on 32 vCPUs (AMD EPYC).", "single points of a free atom or molecule in VASP, in several spin states (r²SCAN) (1 atoms): 30 s on 16 vCPUs (AMD EPYC).", "a leg of a r²SCAN trajectory in VASP, 4 runs (131 atoms): 3,975 to 13,198 s each on 32 vCPUs (AMD EPYC).", "single points in VASP (r²SCAN, r²SCAN+rVV10, PBEsol, RPBE), 2 runs (130 to 131 atoms): 1,585 to 1,790 s each on 32 vCPUs (AMD EPYC, Intel Xeon).", "single points of a free atom or molecule in VASP, in several spin states (r²SCAN, r²SCAN+rVV10, PBEsol, RPBE) (1 atoms): 65 s on 16 vCPUs (AMD EPYC).", "r²SCAN single point in VASP, with Bader's charges by critic2 (130 atoms): 938 s on 32 vCPUs (AMD EPYC)."]}